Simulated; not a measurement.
{"formula": "ZnP2", "space_group": "P2_1/c", "property": "Seebeck coefficient against doping and temperature", "of": {"carriers": "holes"}, "method": {"name": "Boltzmann equation at a constant relaxation time, on HSE06's bands with spin–orbit coupling, as our own script fitted them to its levels and r²SCAN's", "program": "The DFT code and BoltzTraP2 26.3.1", "known_error": "In our tests on 16 doped crystals with gaps under 1 eV in r²SCAN, it missed 66 measured coefficients by 20 μV/K in the median, and nine in ten by under 70. Our checks add no k-points between the lines that a note describes, so a value can occasionally be off by several times what they show, above all where many bands cross near an edge, as in a supercell."}, "notes": ["Each mass is that of one parabolic band with as many holes and the same conductivity or Seebeck coefficient.", "While one sign of carrier conducts, the coefficient depends on how the relaxation time changes with energy, and not on its length. The second set of values has scattering in proportion to the density of states, which in doped crystals missed measurements by more, nearly always falling short, and sometimes had the wrong sign.", "The highest power factor is sought among the dopings of 10¹⁷ to 10²¹ per cm³ that give the coefficient the carriers' own sign, and leave the Fermi level within 0.5 eV of the gap.", "Doping only moves the Fermi level in the static crystal's bands, which is crude at 10²¹ per cm³. Phonon drag and polarons are left out, and whether the crystal can be so doped or so heated isn't calculated."], "caution": "Some of these results are doubtful; see the notes after them.", "values": {"net_doping_per_cm3": [1e+18, 1e+19, 1e+20, 1e+21], "seebeck_coefficient_microvolt_per_K": {"300 K": [503, 307, 126, 34], "600 K": [590, 392, 202, 65], "900 K": [644, 446, 253, 92]}, "seebeck_coefficient_with_scattering_by_density_of_states_microvolt_per_K": {"300 K": [467, 271, 92, 7], "600 K": [541, 343, 152, 24], "900 K": [588, 390, 196, 52]}, "seebeck_coefficient_by_axis_microvolt_per_K": {"best conducting": {"300 K": [504, 307, 127, 37], "600 K": [592, 395, 206, 69], "900 K": [648, 450, 258, 96]}, "second": {"300 K": [496, 299, 116, -14], "600 K": [566, 368, 174, 2], "900 K": [605, 407, 210, 36]}, "third": {"300 K": [551, 353, 159, 45], "600 K": [631, 433, 237, 77], "900 K": [677, 479, 283, 103]}}, "conductivity_over_relaxation_time_1e18_per_ohm_m_s": {"300 K": [0.063, 0.62, 5.9, 40], "600 K": [0.056, 0.55, 5.3, 38], "900 K": [0.049, 0.49, 4.7, 36]}, "conductivity_over_relaxation_time_by_axis_1e18_per_ohm_m_s": {"best conducting": {"300 K": [0.15, 1.5, 14, 110], "600 K": [0.14, 1.4, 13, 100], "900 K": [0.12, 1.2, 12, 95]}, "second": {"300 K": [0.03, 0.3, 2.7, 9.1], "600 K": [0.024, 0.24, 2.2, 8.3], "900 K": [0.018, 0.18, 1.7, 7.5]}, "third": {"300 K": [0.0039, 0.04, 0.49, 5.8], "600 K": [0.0049, 0.05, 0.53, 5.4], "900 K": [0.0052, 0.052, 0.53, 5.0]}}, "undoped_seebeck_coefficient_microvolt_per_K": {"900 K": -16}, "undoped_seebeck_coefficient_with_scattering_by_density_of_states_microvolt_per_K": {"900 K": -117}, "undoped_seebeck_coefficient_by_axis_microvolt_per_K": {"best conducting": {"900 K": -49}, "second": {"900 K": 381}, "third": {"900 K": -174}}, "undoped_conductivity_over_relaxation_time_1e18_per_ohm_m_s": {"900 K": 0.0013}, "undoped_conductivity_over_relaxation_time_by_axis_1e18_per_ohm_m_s": {"best conducting": {"900 K": 0.0033}, "second": {"900 K": 0.00034}, "third": {"900 K": 0.00017}}, "undoped_carriers_of_each_sign_per_cm3": {"900 K": 1.3e+16}, "fermi_level_below_the_valence_band_top_eV": {"300 K": [-0.09, -0.03, 0.06, 0.28], "600 K": [-0.23, -0.11, 0.02, 0.26], "900 K": [-0.4, -0.22, -0.03, 0.25]}, "conductivity_mass_in_electron_masses": {"300 K": [0.45, 0.45, 0.48, 0.7], "600 K": [0.51, 0.51, 0.53, 0.74], "900 K": [0.58, 0.58, 0.6, 0.79]}, "seebeck_mass_in_electron_masses": {"300 K": [1.1, 1.1, 1.0, 1.1], "600 K": [1.1, 1.1, 1.1, 1.1], "900 K": [1.1, 1.1, 1.1, 1.1]}, "highest_power_factor_over_relaxation_time_1e10_W_per_m_K2_s": {"300 K": 9.5, "600 K": 23, "900 K": 38}, "doping_at_that_power_factor_per_cm3": {"300 K": 7e+19, "600 K": 2e+20, "900 K": 4e+20}, "seebeck_coefficient_at_that_power_factor_microvolt_per_K": {"300 K": 153, "600 K": 147, "900 K": 157}, "gap_of_these_bands_eV": 1.45}, "structure": {"cell": {"a": 8.811, "b": 7.264, "c": 7.533, "beta": 102.34}, "sites": [["Zn", "4e", 0.082, 0.2471, 0.3945], ["Zn", "4e", 0.3923, 0.5962, 0.2243], ["P", "4e", 0.0766, 0.744, 0.8948], ["P", "4e", 0.2351, 0.5191, 0.44], ["P", "4e", 0.242, 0.5157, 0.9282], ["P", "4e", 0.3756, 0.573, 0.7165]], "relaxed_in": "r²SCAN", "starting_structure": "a calculated one from the Materials Project"}, "ground_state": {"method": "r²SCAN", "program": "dft", "energy_above_hull_meV_per_atom": 0, "magnetic_order": "none"}, "notes_on_the_results": {"notes": ["The bands are r²SCAN's, corrected by a fit to HSE06's own levels at 36 k-points. Near the edges the fit misses a point that is left out of it by about 3 meV, on average.", "The bands have a gap of 1.45 eV, against a gap of 0.97 eV in r²SCAN with spin–orbit coupling.", "Within 0.3 eV of their top, the valence bands have maxima at Γ (one valley).", "The sums count the calculated bands' states within 1.2 eV of the band edges, with BoltzTraP2's limit on the Fermi function's argument (fd._FD_XMAX) set to 60. For the second set, our script finds the mean squared velocity at each energy in bins of 0.005 meV, on up to eight randomly shifted k-meshes.", "BoltzTraP2 interpolated the bands from 565 k-points that symmetry leaves distinct, and misses further points near the edges by about 1 meV. The crystal's lattice planes lie up to 8.6 Å apart, so each k-point near a band edge was put on a line of 12 across the zone, at right angles to those planes. As a check, the sums were repeated with lines of half as many, and with a Fourier series that is smoother from one line to the next, each time with other random shifts. That changes the given tables of Seebeck coefficients and conductivities by 3% or less, with a coefficient's size taken as at least 86 μV/K and at most 500.", "The undoped values hang on the gap, and the coefficient above all on the assumption that electrons and holes have the same relaxation time. At 900 K they hold only for a perfect crystal, since a real one's defects can outnumber so few carriers. At 300 and 600 K so few carriers cross the gap that they aren't given.", "The values without an axis are for grains of all orientations side by side. In so low a symmetry the axes are the conductivity's principal ones, which are found anew at each doping and temperature. It can conduct under 5% as well along the third as it does at best, so the coefficient there is of little use, and a few carriers of the other sign can set it.", "The remaining notes are on the crystal's structure and ground state.", "At its size, the gap in r²SCAN is typically 20 to 40% too narrow, by our tests, and can be under half the real one."]}, "run_times": {"this_property": ["r²SCAN+SOC single point with band energies, 11 runs (24 atoms, 40 k-points): from 20 s (bands at 6 k-points) to 7.4 min (bands at 74 k-points) on 16 vCPUs, summing to 25 min.", "Gaussian-process model of a hybrid's correction to the bands, 3 runs: 1 to 2 s each on 4 vCPUs (AMD EPYC), summing to 5 s.", "HSE06+SOC single point with band energies, 4 runs (24 atoms, 12 k-points, light settings): from 87 s (bands at 6 k-points) to 2.3 min (bands at 9 k-points) on 32 vCPUs (AMD EPYC), summing to 7.8 min.", "BoltzTraP2, band interpolation and Boltzmann transport, 3 runs (24 atoms, 10 bands): from 10 s to 13 s (both of those: 565 irreducible k-points) on 4 vCPUs (AMD EPYC), summing to 34 s.", "BoltzTraP2, band interpolation and search for valleys (24 atoms, 10 bands, 347 irreducible k-points): 3 s on 4 vCPUs (AMD EPYC).", "Together these used 11 vCPU-hours."]}}